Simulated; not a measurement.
{"formula": "Mg3AuN", "space_group": "Pm-3m", "property": "electric field gradients and quadrupole couplings", "method": {"name": "r²SCAN", "program": "dft", "known_error": "In our tests on 74 crystals, 83 quadrupole couplings of various elements lay typically 10% from the measured ones, and within 25% four times in five, though small ones can be far off."}, "notes": ["The gradients are for atoms at rest. Vzz is the tensor's principal value of largest size. A coupling is the size of eQVzz/h, for the isotope's tabulated quadrupole moment Q (Stone, IAEA, INDC(NDS)-0833, 2021).", "Spin–orbit coupling is left out, which can move the gradients at and beside Au. In our tests it moved some heavy elements' by next to nothing, and Bi's in Bi₂Se₃ by over half."], "values": {"sites": {"Mg": {"Vzz_1e21_V_per_m2": -3.86, "asymmetry": 0.0, "Vzz_axis": "along ⟨100⟩ (towards a neighbouring N)", "isotope": "25Mg", "quadrupole_coupling_size_MHz": 18.6, "highest_NQR_line_MHz": 5.58}, "Au": {"Vzz_1e21_V_per_m2": 0.0}, "N": {"Vzz_1e21_V_per_m2": 0.0}}}, "structure": {"cell": {"a": 4.231}, "sites": [["Mg", "3c", 0, 0.5, 0.5], ["Au", "1a", 0, 0, 0], ["N", "1b", 0.5, 0.5, 0.5]], "relaxed_in": "r²SCAN", "starting_structure": "a calculated one from the Open Quantum Materials Database"}, "ground_state": {"method": "r²SCAN", "program": "dft", "energy_above_hull_meV_per_atom": 81, "magnetic_order": "none"}, "notes_on_the_results": {"notes": ["Among the atoms of Mg, Vzz lies along 3 different directions."]}, "run_times": {"this_property": ["r²SCAN single point with electric field gradients, 2 runs (5 atoms): 7 s (2,916 k-points) and 8 s (5,324 k-points) on 4 vCPUs (AMD EPYC)."]}}